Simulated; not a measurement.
{"series": "Ions by the loss of X from SnPhX3, in the gas", "what_changes": "the ligand X", "about": "These values are gathered from the members' own records, and the series may have further members that aren't given here. A pair of members is compared in the methods that have both. The methods disagree on it if two put it in opposite orders, each by more than any stated margin, and it's otherwise too close to tell if one is within that margin. Signs are counted likewise. A percentage is null where the mean size is within the margin. Agreement between methods doesn't show that they're right.", "quantities": [{"quantity": "the threshold at 0 K of dissociative attachment, with the electron on what is lost, in eV", "methods_and_checks": ["A threshold is the least energy that an electron has to bring for the parts at rest, with no barrier or resonance calculated, and a negative one means that the step gives out energy. Single points in PySCF, in a triple-zeta basis with diffuse functions (quadruple zeta for CCSD(T)), on ωB97X-D3(BJ) structures, with a shared spin–orbit shift and, unless the value is vertical, zero-point energy. A member may never have been made. Each ion has the lowest form that any start reached. Other isomers weren't searched for, and may lie lower. Thresholds of attachment aren't checked against measurements."], "members": [{"member": "e⁻ + SnH3Ph → SnH2Ph + H⁻ (X = H)", "ωB97M-V": 2.42, "PBE0-D3(BJ)": 2.47, "r²SCAN-D4": 2.37, "B2GP-PLYP-D3(BJ)": 2.6, "CCSD(T)": 2.47}, {"member": "e⁻ + SnMe3Ph → SnMe2Ph + CH3⁻ (X = Me)", "ωB97M-V": 2.92, "PBE0-D3(BJ)": 2.93, "r²SCAN-D4": 2.78, "B2GP-PLYP-D3(BJ)": 2.95}, {"member": "e⁻ + SnPhCl3 → SnPhCl2 + Cl⁻ (X = Cl)", "ωB97M-V": 0.18, "PBE0-D3(BJ)": 0.17, "r²SCAN-D4": 0.09, "B2GP-PLYP-D3(BJ)": 0.19}], "agreement": {"margin": 0.05, "all methods": {"on_each_member's_sign": {"agree": 3, "disagree": 0}, "on_each_pair's_order": {"agree": 3, "disagree": 0}}, "PBE0-D3(BJ) against ωB97M-V": {"on_each_member's_sign": {"agree": 3, "disagree": 0}, "on_each_pair's_order": {"agree": 3, "disagree": 0}, "mean_difference": 0.0167, "mean_absolute_difference_as_percent_of_the_mean_size": 1.3, "mean_absolute_difference_in_changes_between_members_as_percent_of_their_mean_size": 2.2}, "r²SCAN-D4 against ωB97M-V": {"on_each_member's_sign": {"agree": 3, "disagree": 0}, "on_each_pair's_order": {"agree": 3, "disagree": 0}, "mean_difference": -0.0933, "mean_absolute_difference_as_percent_of_the_mean_size": 5.1, "mean_absolute_difference_in_changes_between_members_as_percent_of_their_mean_size": 3.3}, "B2GP-PLYP-D3(BJ) against ωB97M-V": {"on_each_member's_sign": {"agree": 3, "disagree": 0}, "on_each_pair's_order": {"agree": 3, "disagree": 0}, "mean_difference": 0.0733, "mean_absolute_difference_as_percent_of_the_mean_size": 4.0, "mean_absolute_difference_in_changes_between_members_as_percent_of_their_mean_size": 6.2}}}, {"quantity": "the threshold at 0 K of dissociative ionisation, in eV", "methods_and_checks": ["A threshold is the least energy that an electron has to bring for the parts at rest, with no barrier or resonance calculated, and a negative one means that the step gives out energy. Single points in PySCF, in a triple-zeta basis with diffuse functions (quadruple zeta for CCSD(T)), on ωB97X-D3(BJ) structures, with a shared spin–orbit shift and, unless the value is vertical, zero-point energy. A member may never have been made. Each ion has the lowest form that any start reached. Other isomers weren't searched for, and may lie lower. The check that follows covers only the members that are marked as within it. On 16 measured thresholds of dissociative ionisation (of halomethanes, three hydrides and three carbonyls), ωB97M-V is off by a mean of 0.25 eV (2.1%), which passes the limit of 3% that was set beforehand, as do its trends."], "members": [{"member": "e⁻ + SnH3Ph → SnH2Ph⁺ + H + 2 e⁻ (X = H)", "ωB97M-V": 9.92, "PBE0-D3(BJ)": 9.78, "r²SCAN-D4": 9.86, "B2GP-PLYP-D3(BJ)": 9.77, "CCSD(T)": 9.97}, {"member": "e⁻ + SnMe3Ph → SnMe2Ph⁺ + CH3 + 2 e⁻ (X = Me)", "ωB97M-V": 9.07, "PBE0-D3(BJ)": 8.93, "r²SCAN-D4": 8.82, "B2GP-PLYP-D3(BJ)": 8.95}, {"member": "e⁻ + SnPhCl3 → SnPhCl2⁺ + Cl + 2 e⁻ (X = Cl)", "ωB97M-V": 11.19, "PBE0-D3(BJ)": 11.08, "r²SCAN-D4": 11.13, "B2GP-PLYP-D3(BJ)": 11.08}], "agreement": {"margin": 0.05, "all methods": {"on_each_member's_sign": {"agree": 3, "disagree": 0}, "on_each_pair's_order": {"agree": 3, "disagree": 0}}, "PBE0-D3(BJ) against ωB97M-V": {"on_each_member's_sign": {"agree": 3, "disagree": 0}, "on_each_pair's_order": {"agree": 3, "disagree": 0}, "mean_difference": -0.13, "mean_absolute_difference_as_percent_of_the_mean_size": 1.3, "mean_absolute_difference_in_changes_between_members_as_percent_of_their_mean_size": 1.4}, "r²SCAN-D4 against ωB97M-V": {"on_each_member's_sign": {"agree": 3, "disagree": 0}, "on_each_pair's_order": {"agree": 3, "disagree": 0}, "mean_difference": -0.123, "mean_absolute_difference_as_percent_of_the_mean_size": 1.2, "mean_absolute_difference_in_changes_between_members_as_percent_of_their_mean_size": 9.0}, "B2GP-PLYP-D3(BJ) against ωB97M-V": {"on_each_member's_sign": {"agree": 3, "disagree": 0}, "on_each_pair's_order": {"agree": 3, "disagree": 0}, "mean_difference": -0.127, "mean_absolute_difference_as_percent_of_the_mean_size": 1.3, "mean_absolute_difference_in_changes_between_members_as_percent_of_their_mean_size": 1.9}}}, {"quantity": "the threshold at 0 K of dissociative attachment, with the electron on what remains, in eV", "methods_and_checks": ["A threshold is the least energy that an electron has to bring for the parts at rest, with no barrier or resonance calculated, and a negative one means that the step gives out energy. Single points in PySCF, in a triple-zeta basis with diffuse functions (quadruple zeta for CCSD(T)), on ωB97X-D3(BJ) structures, with a shared spin–orbit shift and, unless the value is vertical, zero-point energy. A member may never have been made. Each ion has the lowest form that any start reached. Other isomers weren't searched for, and may lie lower. Thresholds of attachment aren't checked against measurements."], "members": [{"member": "e⁻ + SnH3Ph → SnH2Ph⁻ + H (X = H)", "ωB97M-V": 1.19, "PBE0-D3(BJ)": 1.12, "r²SCAN-D4": 1.09, "B2GP-PLYP-D3(BJ)": 1.13, "CCSD(T)": 1.15}, {"member": "e⁻ + SnMe3Ph → SnMe2Ph⁻ + CH3 (X = Me)", "ωB97M-V": 1.15, "PBE0-D3(BJ)": 1.13, "r²SCAN-D4": 0.88, "B2GP-PLYP-D3(BJ)": 1.07}, {"member": "e⁻ + SnPhCl3 → SnPhCl2⁻ + Cl (X = Cl)", "ωB97M-V": 0.45, "PBE0-D3(BJ)": 0.51, "r²SCAN-D4": 0.49, "B2GP-PLYP-D3(BJ)": 0.38}], "agreement": {"margin": 0.05, "all methods": {"on_each_member's_sign": {"agree": 3, "disagree": 0}, "on_each_pair's_order": {"agree": 2, "disagree": 0, "too_close_to_tell": 1}}, "PBE0-D3(BJ) against ωB97M-V": {"on_each_member's_sign": {"agree": 3, "disagree": 0}, "on_each_pair's_order": {"agree": 2, "disagree": 0, "too_close_to_tell": 1}, "mean_difference": -0.01, "mean_absolute_difference_as_percent_of_the_mean_size": 5.4, "mean_absolute_difference_in_changes_between_members_as_percent_of_their_mean_size": 17.6}, "r²SCAN-D4 against ωB97M-V": {"on_each_member's_sign": {"agree": 3, "disagree": 0}, "on_each_pair's_order": {"agree": 2, "disagree": 0, "too_close_to_tell": 1}, "mean_difference": -0.11, "mean_absolute_difference_as_percent_of_the_mean_size": 14.7, "mean_absolute_difference_in_changes_between_members_as_percent_of_their_mean_size": 41.9}, "B2GP-PLYP-D3(BJ) against ωB97M-V": {"on_each_member's_sign": {"agree": 3, "disagree": 0}, "on_each_pair's_order": {"agree": 2, "disagree": 0, "too_close_to_tell": 1}, "mean_difference": -0.07, "mean_absolute_difference_as_percent_of_the_mean_size": 7.5, "mean_absolute_difference_in_changes_between_members_as_percent_of_their_mean_size": 2.7}}}]}